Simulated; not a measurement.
{"formula": "Hf3MoMn8", "space_group": "P1", "property": "orbital make-up of the electronic states", "method": {"name": "r²SCAN, with Löwdin's projections of the states", "program": "our DFT code", "known_error": "In our tests on 61 crystals, our DFT code and VASP agreed within 0.05 eV on a centre and 1 point on a share nine times in ten, but another choice of orbitals often changes a share by 10 to 60% of itself, and typically moves a centre by 0.1 eV, or by 0.3 for an early metal's d and 0.7 for a metal's p."}, "notes": ["Our DFT code projects the states on free atoms' orbitals, made orthogonal by Löwdin's method, and our own script averages over energy, so counts and shares are approximate.", "A shell's centre is the mean energy of the middle 80% of its filled states, over all its element's atoms, and its marks are the means around their 10% and 90% points. Its count includes its share of the bonds, so a formally empty shell has one too.", "Energies are from the Fermi level, and states are counted down to −12 eV, or −17 for Hf 5d and Mo 4d. A shell may have gaps between its marks, so its centre is a mean and needn't be a level. Weight in a distant band can pull a mark far out, and the centre too.", "Densities of states are of both spins, and are converged to about 5%, except beside narrow peaks and in dips. Those at the Fermi level are averaged over about 0.1 eV, so beside a steep edge they take in its tail.", "The rest of the states lies in shells that aren't named, such as most elements' outer s, or in no orbital, as between the atoms. Most metals' empty p shells aren't projected on, so their neighbours' counts and shares take in part of that weight.", "These states are calculated without spin–orbit coupling, which would split Hf 5d.", "The remaining notes are on the crystal's structure and ground state.", "A non-collinear magnetic order, of which none was calculated, may be lower.", "r²SCAN can give a metal moments that are too large, or that the real one lacks, and can choose the wrong order.", "r²SCAN's large moments on Mn made several metals' volumes over 5% too large in our tests."], "caution": "The crystal's structure or ground state is in some doubt; see the notes after the results.", "values": {"filled_shells": {"Hf 5d": {"electrons_per_atom": 3.2, "centre_eV": -2.06, "lower_mark_eV": -4.4, "upper_mark_eV": -0.4}, "Mo 4d": {"electrons_per_atom": 5.5, "centre_eV": -1.77, "lower_mark_eV": -4.1, "upper_mark_eV": -0.4}, "Mn 3d": {"electrons_per_atom": 5.7, "centre_eV": -2.83, "lower_mark_eV": -4.3, "upper_mark_eV": -0.9}}, "states_at_the_fermi_level_per_eV_per_atom": 0.74, "mean_states_per_eV_per_atom_in_ranges_from_the_fermi_level": {"−1.5 to 0 eV": 0.99, "−0.3 to 0 eV": 0.81, "0 to 0.3 eV": 0.78, "0 to 1.5 eV": 1.12}, "shares_at_the_fermi_level_percent": {"Mn 3d": 50, "Hf 5d": 23, "Mo 4d": 13, "the rest": 13}, "states_at_the_fermi_level_per_eV_per_atom_of_its_element": {"Hf 5d": 0.7, "Mo 4d": 1.16, "Mn 3d": 0.56}}, "structure": {"cell": {"a": 5.045, "b": 5.066, "c": 8.68, "alpha": 74.27, "beta": 73.58, "gamma": 60.45}, "sites": [["Hf", "1a", 0, 0, 0], ["Hf", "1a", 0.1512, 0.1311, 0.622], ["Hf", "1a", 0.53, 0.51, 0.4822], ["Mo", "1a", 0.6211, 0.6257, 0.1185], ["Mn", "1a", 0.0721, 0.5702, 0.8084], ["Mn", "1a", 0.0748, 0.5702, 0.3043], ["Mn", "1a", 0.0762, 0.0698, 0.3028], ["Mn", "1a", 0.3101, 0.3218, 0.0564], ["Mn", "1a", 0.5743, 0.0697, 0.3051], ["Mn", "1a", 0.5751, 0.0686, 0.8098], ["Mn", "1a", 0.5757, 0.5711, 0.8102], ["Mn", "1a", 0.8388, 0.8173, 0.5571]], "relaxed_in": "r²SCAN", "starting_structure": "a calculated one from the Alexandria database"}, "ground_state": {"method": "r²SCAN", "program": "our DFT code", "energy_above_hull_meV_per_atom": 67, "magnetic_order": "ferrimagnetic", "kind_of_order_is_decided_in_this_method": false}, "notes_on_the_results": {"notes": ["Within 1.5 eV of the Fermi level the density of states, per eV and atom and averaged over about 0.1 eV, is highest (1.40) at +0.85 eV. Within 1.5 eV of the Fermi level it is lowest (0.69) at +0.10 eV.", "The remaining notes are on the crystal's structure and ground state.", "The crystal's relaxation began in space group R3m with 12 atoms in the primitive cell, and didn't keep that symmetry.", "The magnetic order is undecided, since the lowest states are too close to rank with confidence."]}, "run_times": {"this_property": ["Our DFT code, r²SCAN single point with density of states (12 atoms, 320 k-points, 1,800-point k-mesh for the density of states, spin-polarised): 12 min on 16 vCPUs (Intel Xeon)."]}}